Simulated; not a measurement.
{"formula": "Cs2AgF4", "space_group": "Cmce", "property": "relaxed structure and ground state", "method": {"name": "RPBE", "program": "dft", "in_general": "The crystal is relaxed with density functional theory in a plane-wave PAW code, using RPBE, a GGA functional, with spin. DFT starts from a learned potential's guess (PET-MAD or PET-OMat) where that lies near the starting structure, and from the starting structure too where the guess goes far. A few collinear magnetic orders are tried wherever a moment survives, and the relaxation keeps the starting symmetry unless such an order lowers it. All this is at 0 K, for perfectly ordered crystals, without zero-point energy, spin–orbit coupling, a Hubbard U or long-range dispersion forces.", "caveats": ["An early structure has it in I4/mmm. This is the accepted orthorhombic one, with long and short Ag–F bonds in each layer."]}, "structure": {"cell": {"a": 14.724, "b": 6.953, "c": 6.953}, "sites": [["Cs", "8d", 0.3592, 0, 0], ["Ag", "4a", 0, 0, 0], ["F", "8d", 0.1485, 0, 0], ["F", "8f", 0, 0.2177, 0.2176]], "relaxed_in": "RPBE", "starting_structure": "a calculated one from the Materials Project", "before_relaxation": {"space_group": "Cmce", "cell": {"a": 14.291, "b": 6.435, "c": 6.434}, "sites": [["Cs", "8d", 0.3566, 0, 0], ["Ag", "4a", 0, 0, 0], ["F", "8d", 0.1494, 0, 0], ["F", "8f", 0, 0.2325, 0.2307]]}}, "values": {"volume_Å3_per_atom": 25.42, "density_g_per_cm3": 4.2, "formation_energy_eV_per_atom": -2.026, "band_gap_eV": 0.58, "least_direct_gap_eV": 1.49, "magnetic_order": "ferromagnetic", "net_spin_moment_μB_per_formula_unit": 1.0, "largest_atomic_spin_moment_μB": 0.5}, "notes_on_the_results": {"notes": ["Relaxed Cs₂AgF₄: space group Cmce, 14 atoms in the primitive cell, 25.42 Å³ per atom, 4.20 g/cm³", "Neighbours: Cs has 9 F (1 at 3.10, 4 at 3.23 and 4 at 3.48 Å). Ag has 6 F (2 at 2.14, 2 at 2.19 and 2 at 2.78 Å) [AgF₆ octahedron, uneven bonds]. F1 has 1 Ag at 2.19 Å and 5 Cs (1 at 3.10 and 4 at 3.48 Å). F2 has 2 Ag at 2.14 and 2.78 Å (180° apart) and 4 Cs at 3.23 Å.", "DFT ends in this structure both from the starting structure and from a learned potential's guess.", "Formation energy: −2.026 eV per atom, from bcc Cs (space group Im-3m), fcc Ag (space group Fm-3m) and F₂ molecules.", "Magnetism: undecided, since the lowest states are too close to rank with confidence. One has opposed spins and no net moment, and the results here are for another, which is ferromagnetic, with a net moment of 1.00 μB per formula unit (μ₀M = 0.065 T). The moments within atomic spheres, whose radii are about 0.4 of each atom's shortest bond and so grow with it, are Ag 0.50, F1 0.12, F2 0.12 μB.", "This is the lowest state found from 14 collinear starts. On the structure relaxed from parallel spins, rougher runs with fewer k-points give the states these energies in meV per Ag, by the share of Ag–Ag pairs that are opposed: parallel, 0; none at 4.92 Å, none at 6.95 Å and all at 8.14 Å, 0.0; half at 4.92 Å, half at 6.95 Å and none at 8.14 Å, +2.6; half at 4.92 Å, half at 6.95 Å and half at 8.14 Å, +2.6; all at 4.92 Å, none at 6.95 Å and all at 8.14 Å, +8.9. With the full k-points, and relaxed only where that promised a gain, the best other state lies within 0.1 meV per Ag of it. In the rougher runs, an opposed order at +2.6 meV per Ag has a gap in RPBE that is 0.13 eV wider than parallel spins'. The list leaves out further states, from +2.6 up.", "Band gap (RPBE): 0.58 eV, from the top of the valence bands at Γ in the majority spin to the bottom of the conduction bands at the zone-boundary point k = (1, 0, 0.5) in the other. The least direct gap within one spin is 1.49 eV, at a point near k = (0.08, 0.2, 0.21). Here k is in the reciprocal axes of the conventional cell."]}, "run_times": {"this_calculation": ["RPBE single point, 18 runs: from 7 s (14 atoms, 36 k-points, light settings) to 35 s (14 atoms, 144 k-points, spin-polarised) on 4 vCPUs, summing to 6.0 min.", "RPBE single point, 7 runs (spin-polarised): from 13 s (28 atoms, 18 k-points, light settings) to 52 s (28 atoms, 72 k-points) on 16 vCPUs, summing to 3.1 min.", "RPBE relaxation, 3 runs (14 atoms, spin-polarised): from 5 s (36 k-points, 2 steps) to 36 s (144 k-points, 9 steps) on 16 vCPUs, summing to 53 s.", "RPBE relaxation (14 atoms, 36 k-points, spin-polarised, 5 steps): 25 s on 4 vCPUs (Intel Xeon).", "RPBE single point with band energies, 3 runs (14 atoms, 144 k-points, spin-polarised): from 13 s (bands at 7 k-points) to 24 s (bands at 75 k-points) on 16 vCPUs (Intel Xeon), summing to 56 s.", "Together these used 1.7 vCPU-hours."]}}